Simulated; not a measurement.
{"formula": "La2Rh2Ga", "space_group": "C2/c", "property": "electric field gradients and quadrupole couplings", "method": {"name": "r²SCAN", "program": "dft", "known_error": "In our tests on 74 crystals, 83 quadrupole couplings of various elements lay typically 10% from the measured ones, and within 25% four times in five, though small ones can be far off."}, "notes": ["The gradients are for atoms at rest. Vzz is the tensor's principal value of largest size. A coupling is the size of eQVzz/h, for the isotope's tabulated quadrupole moment Q (Stone, IAEA, INDC(NDS)-0833, 2021)."], "caution": "Some of these results are doubtful; see the notes after them.", "structure": {"cell": {"a": 10.199, "b": 5.664, "c": 7.926, "beta": 105.82}, "sites": [["La", "8f", 0.1465, 0.1545, 0.1488], ["Rh", "8f", 0.13, 0.3646, 0.5106], ["Ga", "4e", 0, 0.6348, 0.25]], "relaxed_in": "r²SCAN", "starting_structure": "a calculated one from the Alexandria database"}, "values": {"sites": {"La": {"Vzz_1e21_V_per_m2": 10.5, "asymmetry": 0.92, "isotope": "139La", "quadrupole_coupling_size_MHz": 52.4, "highest_NQR_line_MHz": 10.2}, "Rh": {"Vzz_1e21_V_per_m2": 14.8, "asymmetry": 0.52}, "Ga": {"Vzz_1e21_V_per_m2": -4.41, "asymmetry": 0.22, "Vzz_axis": "towards a neighbouring Rh", "isotope": "69Ga", "quadrupole_coupling_size_MHz": 18.2, "highest_NQR_line_MHz": 9.18}}}, "ground_state": {"method": "r²SCAN", "program": "dft", "energy_above_hull_meV_per_atom": 2, "magnetic_order": "none"}, "notes_on_the_results": {"notes": ["By Löwdin's projections, Ga's p orbital along the axis of Vzz holds 0.78 electrons, and the two across it 0.75 each on average. These counts move charge from anions to cations, so they compare only between sites with like neighbours, and to about 0.03 electron. In our tests an imbalance of under 0.2 electron followed the gradient poorly.", "At La and Rh, a coarser mesh of k-points may change the gradient by up to a quarter, or by 0.04 × 10²¹ V/m² where it is small.", "Where the asymmetry is near 1, Vzz's sign and axis say little."]}, "run_times": {"this_property": ["r²SCAN single point with electric field gradients, 2 runs (10 atoms): 22 s (810 k-points) and 31 s (1,920 k-points) on 16 vCPUs (AMD EPYC).", "r²SCAN single point (10 atoms, 400 k-points): 19 s on 16 vCPUs (AMD EPYC).", "Together these used 19 vCPU-minutes."]}}